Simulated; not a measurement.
{"formula": "GaAs", "space_group": "F-43m", "property": "a dopant's or impurity's charge states, levels and formation energy", "of": {"defect": "Pb on Ga's site"}, "series": ["Guests on Ga's site in GaAs (F-43m)", "Pb on Ga's site in different crystals"], "results": {"r²SCAN": {"method": {"name": "r²SCAN supercell at one k-point, searched from several starting structures in PBEsol, corrected for its size, and set against HSE06's band edges, with the energies of the states that are stable or nearly so from a larger supercell of 128 atoms at four k-points", "program": "VASP 6.6.1 for the supercells and the alignment of the band edges, and our DFT code for the host's permittivities, gap in HSE06 and competing phases, with our own scripts for the search, the relaxations and the size correction", "known_error": "As it's run here, 16 levels of single donors were 0.12 eV from measured ones on average, or 39% of their mean depth. It gave no value for 4 more, which may be the harder ones. The tests of the method as it's run here weren't blind: the calculation, and our rules for which values count, were refined after results on those cases had been seen, though nothing was fitted to them. With earlier builds and no larger supercell, a blind test missed our pass mark on 20 donors, whose depths were 0.15 eV from measured ones on average (75% of the mean depth). Formation energies were checked only for 8 interstitial 3d metals in Si, and were 0.43 eV (16%) from measured ones on average, and mostly too low.", "formation_energies": "They are VASP's, all raised by 0.01 eV, which is our DFT code's difference from it on single points at a charge of +1, each with its own elements. That is because VASP's PAW files here are lighter."}, "values": {"host_band_gap_in_HSE06_eV": 1.36, "stable_charges": [1, 0], "transition_levels": [{"charges": "+1/0", "above_valence_band_eV": 1.2, "below_conduction_band_eV": 0.15}], "formation_energy_with_fermi_level_at_valence_band_top_eV": {"+1": 0.29, "0": 1.5, "-1": 3.04}, "formation_energy_with_fermi_level_in_mid_gap_eV": 0.97, "growth_for_these_energies": {"favours_the_defect": "most", "chemical_potentials_from_elements_at_0_K_eV": {"Pb": -0.18, "Ga": -0.9}, "in_equilibrium_with": ["solid PbAs₇ (structure by analogy)", "solid Pb₃As₂ from Alexandria"]}, "unpaired_electrons": {"+1": 0, "0": 1}}, "bader_charges": {"method": "Bader's partition of r²SCAN's density in our DFT code, on VASP's structures and spins, in units of e. They are usually much smaller than formal charges.", "by_the_cell's_charge": {"+1": {"guest": 0.6, "atom_that_it_replaces": 0.77, "nearest_neighbours": [{"element": "As", "count": 4, "mean_charge": -0.67, "in_the_perfect_crystal": -0.77}]}, "0": {"guest": 0.57, "atom_that_it_replaces": 0.77, "nearest_neighbours": [{"element": "As", "count": 4, "mean_charge": -0.74, "in_the_perfect_crystal": -0.77}]}}}, "second_code": {"method": "Our DFT code repeated the stable states in r²SCAN as single points on VASP's structures and spins, with its own PAW files and its own energies of the elements. It then searched each for a lower electronic state, with the spin free and the atoms held. The structures, the band edges, any change in a larger supercell and any hydrogen-like estimate are taken from the first calculation, so those aren't checked.", "levels_above_valence_band": {"(+1/0)": {"VASP_eV": 1.2, "dft_eV": 1.21, "difference_as_percent_of_the_gap": 0.4}}, "formation_energy_from_the_elements_in_mid_gap": {"VASP_eV": 1.67, "dft_eV": 1.69, "difference_as_percent": 0.8}, "search_by_charge": {"+1": "It found no state more than 0.05 eV lower.", "0": "It found no state more than 0.05 eV lower."}}, "g0w0": {"method": "Our DFT code ran G₀W₀ from r²SCAN, without spin–orbit coupling, on the host's own cell, with a k-mesh of 4×4×4, and on the defect's closed shells, with the supercell's 54 sites and one k-point. A closed shell's quasiparticle gives the level with the atoms held, and our own code corrects that for the cell's size, taking its charge as a point. VASP's energy of the relaxation that follows is added where an electron leaves, and subtracted where one arrives. A level that takes several electrons at once is the mean of its steps. These levels weren't converged in the cell's size or checked against measurements, and a d or f level can depend strongly on the functional from which G₀W₀ starts.", "host's_gap_eV": 1.41, "levels": {"(+1/0)": {"r²SCAN's_level_as_percent_of_HSE06's_gap": 89, "G₀W₀'s_level_above_its_valence_band_eV": 1.34, "as_percent_of_its_gap": 95, "steps": [{"from_charge": 1, "to_charge": 0, "G₀W₀'s_level_with_the_atoms_held_eV": 1.59, "r²SCAN's_relaxation_energy_eV": 0.17, "change_in_a_larger_supercell_eV": -0.08}]}}}}, "HSE06": {"method": {"name": "HSE06 supercell at one k-point, with the atoms relaxed from where r²SCAN left them after a search in PBEsol, and corrected for its size, with r²SCAN's changes of energy in a larger supercell of 128 atoms at four k-points", "program": "Our DFT code, after the semilocal runs in VASP 6.6.1, with our own scripts for the search, the relaxations and the size correction", "known_error": "As it's run here, 19 levels of single donors were 0.10 eV from measured ones on average, or 32% of their mean depth. It gave no value for 1 more, which may be the harder ones. The tests of the method as it's run here weren't blind: the calculation, and our rules for which values count, were refined after results on those cases had been seen, though nothing was fitted to them. With an earlier build of VASP, no larger supercell and the atoms held, a blind test missed our pass mark on 20 donors, whose depths were 0.13 eV from measured ones on average (59% of the mean depth)."}, "values": {"host_band_gap_eV": 1.36, "stable_charges": [1, 0], "transition_levels": [{"charges": "+1/0", "above_valence_band_eV": 1.34, "below_conduction_band_eV": 0.02}]}}, "DD-RSH-CAM": {"method": {"name": "DD-RSH-CAM supercell at one k-point, with the atoms relaxed from where r²SCAN left them after a search in PBEsol, and corrected for its size, with r²SCAN's changes of energy in a larger supercell of 128 atoms at four k-points", "program": "Our DFT code, after the semilocal runs in VASP 6.6.1, with our own scripts for the search, the relaxations and the size correction", "known_error": "As it's run here, 20 levels of single donors were 0.15 eV from measured ones on average, or 50% of their mean depth, and mostly too deep. The tests of the method as it's run here weren't blind: the calculation, and our rules for which values count, were refined after results on those cases had been seen, though nothing was fitted to them. With an earlier build of VASP, no larger supercell and the atoms held, a blind test missed our pass mark on 17 donors, whose depths were 0.19 eV from measured ones on average (79% of the mean depth)."}, "values": {"host_band_gap_eV": 1.57, "stable_charges": [1, 0, -1], "transition_levels": [{"charges": "+1/0", "above_valence_band_eV": 1.4, "below_conduction_band_eV": 0.17}, {"charges": "0/-1", "above_valence_band_eV": 1.55, "below_conduction_band_eV": 0.02}], "capture_of_a_carrier": {"check_of_the_relaxation_energy": {"method": "r²SCAN in VASP, on its own structures, corrected for each cell's size", "in_the_first_supercell_at_one_k_point_eV": 0.14, "in_128_atoms_with_four_k_points_eV": 0.16}, "charge_before": 0, "captures": "hole", "zero_phonon_line_eV": 1.4, "relaxation_energy_eV": 0.17, "mean_phonon_energy_meV": 27, "huang_rhys_factor": 6.2, "classical_barrier_to_nonradiative_capture_eV": 2.24, "emission_peak_if_radiative_eV": 1.23, "emission_width_at_300_K_eV": 0.23}}}}, "formation_energy_from_the_elements_in_mid_gap": {"about": "The guest comes from its element at 0 K, and any atom that it replaces returns to its own, so no compound limits their chemical potentials. The Fermi level is in the middle of HSE06's gap, and each method has its own lowest charge there. The elements have r²SCAN's structures and magnetic orders in each method, but for weak moments and moves worth under 0.05 eV, and any change that r²SCAN found in a larger supercell is added in each. Unless it's noted otherwise, the r²SCAN and rev-vdW-DF2 values are VASP's, shifted by our DFT code's difference from it on single points in r²SCAN. The HSE06 value comes from the same code and supercells as its levels, with no dispersion forces. The rev-vdW-DF2 value comes from single points in VASP on r²SCAN's structures and spins, at each charge within 0.5 eV of the lowest in r²SCAN. HSE06's and rev-vdW-DF2's formation energies haven't been checked against measurements.", "r²SCAN": {"program": "VASP, shifted towards our DFT code", "charge": 1, "energy_eV": 1.69}, "HSE06": {"program": "our DFT code", "charge": 1, "energy_eV": 1.74, "by_charge_with_fermi_level_at_valence_band_top_eV": {"+1": 1.06, "0": 2.4}}, "rev-vdW-DF2": {"program": "VASP, shifted towards our DFT code", "charge": 1, "energy_eV": 1.76}, "agreement": {"on_the_sign": "they agree", "spread_eV": 0.07, "spread_as_percent_of_the_mean_size": 4}}, "explaining_quantities": {"about": "These are for the first supercell, and the charges that came out stable, except those whose energy is only an estimate. Each functional relaxes from the last one's structure, and stops once it's predicted to gain under 8 meV more (16 in r²SCAN, after its first step), so distances may be a few hundredths of an Å off its own minimum, or still the last one's. One k-point can split bonds that should be equal, by as much as 6% for a soft centre in a narrow gap, and so a splitting of that size doesn't show a real distortion. A guest's move off its site may be false too. Orbitals are Kohn–Sham ones at the supercell's one k-point, which misses the band edges, and count from that functional's own valence-band top with no correction for the cell's charge, so they aren't transition levels. The nearest atoms needn't all be bonded.", "host_band_edges_on_r²SCAN's_structure_with_the_mean_potentials_aligned": {"r²SCAN": {"valence_band_top_eV": 0.0, "conduction_band_bottom_eV": 0.93}, "HSE06": {"valence_band_top_eV": -0.17, "conduction_band_bottom_eV": 1.19}}, "host_static_permittivity_in_r²SCAN_principal_values": [13.6, 13.6, 13.6], "r²SCAN": {"moments_and_shares": "within VASP's atomic spheres", "nearest_atoms_of_the_replaced_atom_Å": {"As": [2.45, 2.45, 2.45, 2.45]}, "by_charge": {"+1": {"no_atom_moved_in_this_functional": true, "nearest_atoms_Å": {"As": [2.66, 2.66, 2.66, 2.66]}, "largest_move_of_a_host_atom_Å": 0.28, "the_cell's_moment_μB": 0, "highest_filled_orbital": {"eV": -0.17, "percent_on_the_guest": 1}, "lowest_empty_orbital": {"eV": 1.31, "percent_on_the_guest": 22}}, "0": {"no_atom_moved_in_this_functional": true, "nearest_atoms_Å": {"As": [2.7, 2.7, 2.71, 2.72]}, "guest_off_its_site_Å": 0.07, "largest_move_of_a_host_atom_Å": 0.33, "the_cell's_moment_μB": 1, "moment_on_the_guest_μB": 0.1, "highest_filled_orbital": {"eV": 1.19, "percent_on_the_guest": 21}, "lowest_empty_orbital": {"eV": 1.53, "percent_on_the_guest": 19}}}}, "HSE06": {"moments_and_shares": "Hirshfeld's and Voronoi's, in our DFT code", "nearest_atoms_of_the_replaced_atom_Å": {"As": [2.45, 2.45, 2.45, 2.45]}, "by_charge": {"+1": {"nearest_atoms_Å": {"As": [2.63, 2.64, 2.64, 2.64]}, "largest_move_of_a_host_atom_Å": 0.24, "the_cell's_moment_μB": 0, "highest_filled_orbital": {"eV": -0.23, "percent_on_the_guest": 1}, "lowest_empty_orbital": {"eV": 1.79, "percent_on_the_guest": 14}}, "0": {"nearest_atoms_Å": {"As": [2.69, 2.7, 2.7, 2.7]}, "guest_off_its_site_Å": 0.05, "largest_move_of_a_host_atom_Å": 0.29, "the_cell's_moment_μB": 1, "moment_on_the_guest_μB": 0.12, "highest_filled_orbital": {"eV": 1.3, "percent_on_the_guest": 15}, "lowest_empty_orbital": {"eV": 1.93, "percent_on_the_guest": 13}}}}, "DD-RSH-CAM": {"moments_and_shares": "Hirshfeld's and Voronoi's, in our DFT code", "nearest_atoms_of_the_replaced_atom_Å": {"As": [2.45, 2.45, 2.45, 2.45]}, "by_charge": {"+1": {"nearest_atoms_Å": {"As": [2.63, 2.64, 2.64, 2.64]}, "largest_move_of_a_host_atom_Å": 0.24, "the_cell's_moment_μB": 0, "highest_filled_orbital": {"eV": -0.22, "percent_on_the_guest": 1}, "lowest_empty_orbital": {"eV": 1.87, "percent_on_the_guest": 14}}, "0": {"nearest_atoms_Å": {"As": [2.69, 2.69, 2.7, 2.7]}, "guest_off_its_site_Å": 0.06, "largest_move_of_a_host_atom_Å": 0.3, "the_cell's_moment_μB": 1, "moment_on_the_guest_μB": 0.13, "highest_filled_orbital": {"eV": 1.35, "percent_on_the_guest": 15}, "lowest_empty_orbital": {"eV": 2.0, "percent_on_the_guest": 13}}, "-1": {"nearest_atoms_Å": {"As": [2.75, 2.76, 2.8, 3.03], "Ga": [3.42]}, "guest_off_its_site_Å": 0.71, "largest_move_of_a_host_atom_Å": 1.26, "the_cell's_moment_μB": 0, "highest_filled_orbital": {"eV": 0.68, "percent_on_the_guest": 10}, "lowest_empty_orbital": {"eV": 2.29, "percent_on_the_guest": 4}}}}}, "structure": {"host": {"relaxed_in": "r²SCAN", "relaxed_by": "our DFT code", "cell": {"a": 5.668}, "sites": [["Ga", "4a", 0, 0, 0], ["As", "4c", 0.25, 0.25, 0.25]], "starting_structure": "a measured one from the Crystallography Open Database"}, "defect_in_r²SCAN": {"supercell_vectors_Å": [[-8.502, 0.0, 8.502], [0.0, 8.502, 8.502], [-8.502, 8.502, 0.0]], "the_16_nearest_atoms_from_the_guest_by_charge_Å": {"+1": [["As", -1.48, -1.61, 1.51], ["As", -1.58, 1.44, -1.58], ["As", 1.58, 1.43, 1.59], ["As", 1.51, -1.61, -1.49], ["Ga", -2.88, 2.77, 0.02], ["Ga", 0.02, 2.77, -2.88], ["Ga", -0.01, 2.77, 2.89], ["Ga", 2.89, 2.77, -0.01], ["Ga", -2.84, -0.09, 2.86], ["Ga", 2.86, -0.09, -2.85], ["Ga", -2.88, -0.16, -2.88], ["Ga", 2.89, -0.18, 2.89], ["Ga", -2.84, -2.96, -0.02], ["Ga", -0.02, -2.96, -2.85], ["Ga", 2.86, -2.97, 0.04], ["Ga", 0.05, -2.97, 2.86]], "0": [["As", 1.56, -1.59, -1.52], ["As", -1.54, -1.57, 1.57], ["As", 1.57, 1.53, 1.61], ["As", -1.6, 1.55, -1.56], ["Ga", 0.03, 2.81, -2.84], ["Ga", -2.87, 2.81, 0.07], ["Ga", -2.86, -0.09, -2.82], ["Ga", 2.88, 2.81, 0.03], ["Ga", -0.02, 2.81, 2.91], ["Ga", 2.88, -0.07, -2.84], ["Ga", 0.0, -2.92, -2.82], ["Ga", 2.85, -0.08, 2.89], ["Ga", -2.85, -2.91, 0.04], ["Ga", 2.85, -2.92, 0.04], ["Ga", -2.87, -0.07, 2.91], ["Ga", 0.0, -2.91, 2.89]]}}}, "notes": {"on all the methods": ["Charges from +1 to −1 were calculated, in a supercell of 54 atoms whose images lie 12.0 Å apart. There, at one mean-value k-point, away from Γ, VASP relaxed 34 defect structures with PBEsol, and then, with r²SCAN, the best at each charge that the defect held. A relaxation stops, often at its first step in the second functional, once it is predicted to gain under 4 meV more in the first or 8 meV in the second (16 after its first step), and that gain is counted. One that runs out of steps may have up to 50 meV left. The size correction (after Kumagai and Oba) uses a static permittivity of 13.6. Of the structures in PBEsol, 20 began from random distortions, at charges of +1, 0 and −1. Where PBEsol left other forms near the best there, the lowest few were relaxed in r²SCAN too. Last, three in PBEsol began from the best structure of a nearby charge. That stage found no clearly lower state that is counted.", "Spin–orbit coupling is left out, and could move a level in the 6p shell of Pb by half an eV or more, though hardly one in its 6s shell.", "Only the nearest neighbours are listed, so longer bonds may be left out.", "Every value leaves out spin–orbit coupling, which in r²SCAN narrows the host's gap by 0.11 eV (11%).", "The host was relaxed with its symmetry kept. On a coarser k-mesh that both codes took, VASP's gap with the supercell's PAW files differs from our DFT code's in HSE06 by −0.016 eV (−1.2%), and in DD-RSH-CAM by −0.075 eV (−4.7%). The conduction-band bottom is set by our DFT code's gap, so depths below it from VASP's cells would change by as much against VASP's own.", "DD-RSH-CAM's share of exact exchange comes from the electronic permittivity in r²SCAN, and wasn't made self-consistent. Fitted to the screening in the random-phase approximation on r²SCAN's bands, its inverse range is 1.20 Å⁻¹.", "The search can still miss a lower structure. In 91 settled defects of a random sample, twelve further random starting structures at each charge that they held lowered the least energy at some Fermi level by over 0.1 eV in 11, in r²SCAN's first supercell. The median of those falls was 0.4 eV (17% of the gap), and the largest 1.9 eV. Counting unstable charges too, 27 of 424 states fell by over 0.1 eV. This record's values include no such further random structures.", "To scale any error here, 0.1 eV is 7.4% of this crystal's gap in HSE06. The tests and other runs of ours that the methods' notes cite mostly used earlier builds of the programs."], "on r²SCAN": ["Aligned by the mean electrostatic potential, HSE06's valence-band top lies 0.17 eV below r²SCAN's, and its conduction-band bottom 0.25 eV above r²SCAN's, whose gap is 0.93 eV with the supercell's settings. Unless it is said below, a deep level stays put while those edges move, so its depth changes by that edge's shift.", "With r²SCAN, VASP also relaxed the states that are stable or nearly so in a larger supercell, of 128 atoms whose images lie 16.0 Å apart, and corrected them likewise. That changed their energies by −0.02 eV at +1, −0.10 eV at 0 and +0.01 eV at −1. In that cell they and the perfect crystal were last relaxed with four k-points in place of one, which by itself changed their energies by up to 0.06 eV. The results include those changes, while the structures and the relaxation that follows a capture are the first cell's. Any other charge takes the change of the nearest one that was repeated. Counting from the valence-band top, the first cell alone gave (+1/0) at 1.28 eV.", "No negative state was found to be stable in the gap (though the crossing (0/−1) lies only 0.19 eV inside the conduction band).", "At a charge of +1, it has 4 As at 2.66 Å, where Ga had 4 As at 2.45 Å. At a charge of 0, with one unpaired electron and 79% of the atoms' spin on one Pb and four As, it has 4 As at 2.70 to 2.72 Å, where Ga had 4 As at 2.45 Å.", "At a charge of −1 it or the atoms near it can rearrange, but the best such structure that was found misses being stable by 0.19 eV where it comes nearest: it has 4 As at 2.77 to 3.04 Å, where Ga had 4 As at 2.45 Å, and lies 0.7 Å off the site, and one As atom has moved 1.2 Å away from the defect's site.", "At a charge of 0 the defect can capture a hole from the valence-band top, which frees 1.20 eV. Of that relaxation, 0.03 eV is the correction for the cell's size, mostly for the ions' polarisation beyond it. The motion and its forces are only those within the cell. By the forces that set off that motion, the phonons' mean energy is 26 meV, and so the Huang–Rhys factor is 5.3. That makes the band 0.14 eV wide at half its height in the cold, and 0.20 eV at 300 K. The two states' parabolas cross 2.1 eV up, which is the classical barrier to capture without light. Any error in HSE06's gap passes into these energies. Stiff modes rule the phonons' mean energy, so the Huang–Rhys factor is a lower bound. In our tests of an earlier version of this method in GaN, emission peaks were 0.15 to 0.9 eV too low, or 4 to 26% of its gap.", "These further numbers aren't settled. At a charge of 0 the search for a trapped electron found one that is bound by 0.03 eV, but only 22% of it lies on its leading atom. The distortion that traps the electron costs 0.18 eV, so that its light would peak at 1.14 eV.", "The chemical potentials rest on energies at 0 K in r²SCAN, by our DFT code, of the elements, the host and any competing phases, each relaxed within its symmetry and searched for lower magnetic states in small cells. Those phases were picked from lists of known and predicted crystals by earlier calculations and learned potentials' estimates, so one may have been missed. Unmeasured cells that seem to be only the host with a little of the guest weren't counted.", "The potentials depend on a compound of which our lists have no measured structure. If it isn't really so stable, the defect would usually cost less."], "on HSE06": ["Our DFT code then relaxed the perfect cell and three of the defect's structures in HSE06, on the same lattice. The perfect cell's atoms hardly moved. The valence-band top is the perfect cell's highest level, moved by HSE06's step from its k-point to the true top, and the gap of 1.4 eV is HSE06's by our DFT code.", "At each structure's end our DFT code searched for a lower electronic state, with the net spin free. The atoms were held in that search, so it can miss a state that is lower only once they have moved. For the states that count it found none more than 0.03 eV lower.", "With r²SCAN, VASP also relaxed the states that are stable or nearly so in a larger supercell, of 128 atoms whose images lie 16.0 Å apart, and corrected them likewise. That changed their energies by −0.02 eV at +1, −0.10 eV at 0 and +0.01 eV at −1. In that cell they and the perfect crystal were last relaxed with four k-points in place of one, which by itself changed their energies by up to 0.06 eV. HSE06 wasn't run in that cell, and its energies at those charges are given the same changes. Any other charge takes the change of the nearest one that was repeated.", "As the Fermi level rises through the gap, the defect's charge goes from +1 to 0. (+1/0) lies 1.34 eV above the valence-band top and 0.02 eV below the conduction-band bottom. No negative state was found to be stable in the gap (though the crossing (0/−1) lies only 0.21 eV inside the conduction band).", "Counting from the valence-band top, the study from r²SCAN's energies, in the same gap, has (+1/0) at 1.20 eV.", "At a charge of +1, it has 4 As at 2.64 Å, where Ga had 4 As at 2.45 Å. At a charge of 0, with one unpaired electron and 67% of the atoms' spin on four As and one Pb, it has 4 As at 2.70 Å, where Ga had 4 As at 2.45 Å.", "At a charge of −1 it can rearrange, but the best such structure that was found misses being stable by 0.21 eV where it comes nearest: it has 4 As at 2.76 to 3.04 Å, where Ga had 4 As at 2.45 Å, and lies 0.7 Å off the site, and one As atom has moved 1.2 Å away from the defect's site.", "The defect's own relaxation in HSE06 gained 0.01 eV at +1, 0.01 eV at 0 and 0.01 eV at −1."], "on DD-RSH-CAM": ["Our DFT code then relaxed the perfect cell and three of the defect's structures in DD-RSH-CAM, on the same lattice. The perfect cell's atoms hardly moved. The valence-band top is the perfect cell's highest level, moved by DD-RSH-CAM's step from its k-point to the true top, and the gap of 1.6 eV is DD-RSH-CAM's by our DFT code. DD-RSH-CAM's share of exact exchange falls from 100% at short range to 9% at long range, which is the inverse of the crystal's electronic permittivity, and is half way between at 0.4 Å.", "At each structure's end our DFT code searched for a lower electronic state, with the net spin free. The atoms were held in that search, so it can miss a state that is lower only once they have moved. For the states that count it found none more than 0.03 eV lower.", "With r²SCAN, VASP also relaxed the states that are stable or nearly so in a larger supercell, of 128 atoms whose images lie 16.0 Å apart, and corrected them likewise. That changed their energies by −0.02 eV at +1, −0.10 eV at 0 and +0.01 eV at −1. In that cell they and the perfect crystal were last relaxed with four k-points in place of one, which by itself changed their energies by up to 0.06 eV. DD-RSH-CAM wasn't run in that cell, and its energies at those charges are given the same changes. Any other charge takes the change of the nearest one that was repeated.", "As the Fermi level rises through the gap, the defect's charge goes from +1 to 0, then −1. (+1/0) lies 1.40 eV above the valence-band top and 0.17 eV below the conduction-band bottom. (0/−1) lies 1.55 eV above the valence-band top and 0.02 eV below the conduction-band bottom.", "Counting from the valence-band top, the study from r²SCAN's energies, in HSE06's gap of 1.4 eV, has (+1/0) at 1.20 eV. That puts (+1/0) 0.15 eV below HSE06's conduction-band bottom.", "At a charge of +1, it has 4 As at 2.64 Å, where Ga had 4 As at 2.45 Å. At a charge of 0, with one unpaired electron and 66% of the atoms' spin on four As and one Pb, it has 4 As at 2.69 Å, where Ga had 4 As at 2.45 Å. At a charge of −1, it has 4 As at 2.75 to 3.03 Å, where Ga had 4 As at 2.45 Å, and lies 0.7 Å off the site, and one As atom has moved 1.3 Å away from the defect's site.", "The defect's own relaxation in DD-RSH-CAM gained 0.01 eV at +1, 0.01 eV at 0 and 0.01 eV at −1.", "At a charge of 0 the defect can capture a hole from the valence-band top, which frees 1.40 eV. The atoms then move, by 2.0 amu^½ Å in mass-weighted distance, and give 0.17 eV to phonons, so the emission peaks at 1.23 eV. Of that relaxation, 0.03 eV is the correction for the cell's size, mostly for the ions' polarisation beyond it. The motion and its forces are only those within the cell. By the forces that set off that motion, the phonons' mean energy is 27 meV, and so the Huang–Rhys factor is 6.2. That makes the band 0.16 eV wide at half its height in the cold, and 0.23 eV at 300 K. The two states' parabolas cross 2.2 eV up, which is the classical barrier to capture without light. Any error in DD-RSH-CAM's gap passes into these energies. Stiff modes rule the phonons' mean energy, so the Huang–Rhys factor is a lower bound. This hybrid's light, as it's calculated here, wasn't checked against measurement.", "The charge 0 is stable by only 0.08 eV, which is within this method's error, so it may not be stable at all. The level (0/−1) lies so near the conduction-band bottom that the charge −1 may not be stable."]}, "run_times": ["HSE06 single point, with a search for lower states, in our DFT code (54 atoms): 153 s on 8 vCPUs (AMD EPYC).", "HSE06 relaxation, with a search for lower states, in our DFT code (54 atoms): 97 s on 8 vCPUs (AMD EPYC).", "HSE06 band edges of the host in our DFT code (2 atoms): 4 s on 16 vCPUs (AMD EPYC).", "HSE06 relaxation, with a search for lower states, in our DFT code, 3 runs (54 atoms): 13 to 30 s each on one H200.", "DD-RSH-CAM single point, with a search for lower states, in our DFT code (54 atoms): 197 s on 8 vCPUs (AMD EPYC).", "DD-RSH-CAM relaxation, with a search for lower states, in our DFT code (54 atoms): 93 s on 8 vCPUs (AMD EPYC).", "DD-RSH-CAM band edges of the host in our DFT code (2 atoms): 6 s on 16 vCPUs (AMD EPYC).", "DD-RSH-CAM relaxation, with a search for lower states, in our DFT code, 3 runs (54 atoms): 21 to 30 s each on one H200.", "DD-RSH-CAM single point, with a search for lower states, in our DFT code (54 atoms): 13 s on one H200.", "HSE06 single point of a reference in our DFT code, 2 runs (1 to 4 atoms): 15 to 23 s each on 8 vCPUs (AMD EPYC).", "r²SCAN single point, with a search for lower states, in our DFT code, 3 runs (54 atoms): 32 to 191 s each on 8 vCPUs (AMD EPYC, Intel Xeon).", "r²SCAN single point of a reference in our DFT code, 2 runs (1 to 4 atoms): 4 s each on 8 vCPUs (AMD EPYC, Intel Xeon).", "G₀W₀ of the host in our DFT code (2 atoms): 6 s on 16 vCPUs (AMD EPYC).", "G₀W₀ of a doped supercell in our DFT code (54 atoms): 164 s on 16 vCPUs (AMD EPYC)."]}